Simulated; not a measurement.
{"formula": "C12H12BIN8Pb", "space_group": "P-1", "property": "surface energy and band edges", "of": {"face": "(1 -1 1)", "termination": "H (out of BC3NH3), with C (out of C2N2H) at 1.00 Å, H (out of NH) at 1.14 Å, CH at 1.54 Å, H (out of PbCH2) at 1.78 Å, half a plane of N at 1.96 Å, PbCH (out of PbCH2) at 2.14 Å, C at 2.48 Å, C at 2.62 Å, N (out of NH) at 2.75 Å, CN2H (out of C2N2H) at 2.98 Å, NH at 3.29 Å, C2H at 3.47 Å, BC3NH2 (out of BC3NH3) at 3.95 Å and CN2H2I at 4.51 Å beneath it as cut"}, "method": {"name": "r²SCAN+rVV10 on a slab, with HSE06 for the band edges that are marked so", "program": "dft", "known_error": "In our tests on ten faces, ionisation energies were on average 0.4 eV off in HSE06 and 0.8 in r²SCAN, and up to 1.1 and 1.7 too low (MgO), and seven faces' affinities 0.3 and 0.4 eV off on average, and up to 0.9 and 1.2; the surface energy is untested."}, "notes": ["The band edges are the crystal's own, and leave out the face's states in the gap.", "Layers, chains or molecules can stay where the learned potential left them, with forces under the limit, so the outer atoms' moves are unsure.", "The cut isn't flat, but goes round some atoms.", "The cut breaks 1.4 Pb–N (2.56 Å) bonds per nm², besides 1.4 H–I (3.02 Å) contacts, for the two new faces together.", "The slab is bare and stoichiometric. A learned potential (PET-OMat) chose its cut and starting positions, from which r²SCAN+rVV10 relaxed it, with its middle held. A reconstruction may have been missed.", "The remaining notes are on the crystal's structure and ground state.", "Without spin–orbit coupling, the gap in r²SCAN+rVV10 of a halide of Tl or Pb is typically about 10% too narrow.", "With spin–orbit coupling a gap in r²SCAN+rVV10 is usually too narrow, so it needn't be nearer the real one than the gap without."], "caution": "Some of these results are doubtful; see the notes after them.", "values": {"surface_energy_J_per_m2": null, "ionisation_energy_eV": 4.98, "electron_affinity_eV": 1.13, "ionisation_energy_hse06_eV": 5.31, "electron_affinity_hse06_eV": 0.79, "gap_at_face_eV": 3.42, "empty_surface_states_below_conduction_bottom_eV": 0.43, "tensile_surface_stress_averaged_over_directions_N_per_m": 0.0, "outer_atoms_move_out_from_slab_middle_A": {"H": -0.03}}, "structure": {"cell": {"a": 8.449, "b": 10.052, "c": 10.88, "alpha": 101.67, "beta": 105.27, "gamma": 103.9}, "sites": [["Pb", "2i", 0.0492, 0.1689, 0.1417], ["B", "2i", 0.2737, 0.3553, 0.7285], ["C", "2i", 0.0309, 0.7536, 0.4529], ["C", "2i", 0.0918, 0.7974, 0.5883], ["C", "2i", 0.1485, 0.1101, 0.7649], ["C", "2i", 0.1651, 0.5742, 0.7655], ["C", "2i", 0.157, 0.6046, 0.9649], ["C", "2i", 0.1868, 0.2848, 0.4718], ["C", "2i", 0.2063, 0.4854, 0.9345], ["C", "2i", 0.286, 0.5456, 0.2937], ["C", "2i", 0.3461, 0.1167, 0.9403], ["C", "2i", 0.4027, 0.2384, 0.9062], ["C", "2i", 0.434, 0.6471, 0.3058], ["C", "2i", 0.4558, 0.4336, 0.2396], ["N", "2i", 0.0465, 0.228, 0.3657], ["N", "2i", 0.1321, 0.6598, 0.8585], ["N", "2i", 0.1471, 0.2983, 0.5849], ["N", "2i", 0.1859, 0.0369, 0.8508], ["N", "2i", 0.212, 0.467, 0.8069], ["N", "2i", 0.2761, 0.2336, 0.7936], ["N", "2i", 0.3007, 0.412, 0.2519], ["N", "2i", 0.4575, 0.4252, 0.7293], ["H", "2i", 0.0303, 0.076, 0.6822], ["H", "2i", 0.0982, 0.7588, 0.3816], ["H", "2i", 0.1551, 0.5857, 0.6674], ["H", "2i", 0.1407, 0.6548, 0.0562], ["H", "2i", 0.2232, 0.8459, 0.6543], ["H", "2i", 0.1706, 0.5593, 0.3116], ["H", "2i", 0.2384, 0.4141, 0.9918], ["H", "2i", 0.3167, 0.3154, 0.4689], ["H", "2i", 0.4082, 0.081, 1.0218], ["H", "2i", 0.4697, 0.7623, 0.3338], ["H", "2i", 0.4923, 0.6505, 0.7915], ["H", "2i", 0.5221, 0.3249, 0.9487], ["I", "2i", 0.3179, 0.0094, 0.2563]], "relaxed_in": "r²SCAN+rVV10", "starting_structure": "a measured one from the Crystallography Open Database", "slab": {"atoms": 210, "thickness_A": 16.8, "surface_cell": {"a": 11.47, "b": 13.23, "gamma": 76.9}}}, "ground_state": {"method": "r²SCAN+rVV10", "program": "dft", "energy_above_hull_meV_per_atom": 168, "magnetic_order": "none"}, "notes_on_the_results": {"notes": ["Relaxed in a learned potential, the crystal would itself distort in this face's cell. That may have lowered the surface energy by up to 0.03 J/m², so it isn't given as a value. The slab's free planes may have distorted too, so its other values are less sure.", "The values leave out spin–orbit coupling, which takes the crystal's gap from 3.86 to 3.39 eV, and can move both band edges.", "The remaining notes are on the crystal's structure and ground state.", "The ground state's band edges weren't searched for again with spin–orbit coupling, so its gap with that may be too wide."]}, "run_times": {"this_property": ["The learned potential PET-OMat, first guess at the structure, which DFT may not use (70 atoms): 44 s on 4 vCPUs (AMD EPYC).", "The learned potential PET-OMat, screening and relaxations of candidate slabs, 8 runs: from 11 s (at most 128 atoms) to 39 min (at most 200 atoms, 12 faces) on 16 vCPUs (AMD EPYC), summing to 65 min.", "r²SCAN+rVV10 relaxation in a fixed cell, 6 runs (cell with vacuum): from 84 s (140 atoms, 4 k-points, 9 steps) to 8.3 min (210 atoms, 4 k-points, 8 steps) on 16 vCPUs (Intel Xeon), summing to 21 min.", "r²SCAN+rVV10 single point, 12 runs: from 15 s (70 atoms, 24 k-points) to 3.3 min (210 atoms, 6 k-points, cell with vacuum) on 16 vCPUs, summing to 13 min.", "r²SCAN+rVV10 single point with band energies, 5 runs: from 9 s (70 atoms, 8 k-points, bands at 1 k-point) to 4.5 min (210 atoms, 6 k-points, bands at 17 k-points, cell with vacuum) on 16 vCPUs, summing to 11 min.", "HSE06 single point with band energies (70 atoms, 8 k-points, bands at 2 k-points): 80 s on 32 vCPUs (Intel Xeon).", "HSE06 single point, 3 runs (140 atoms, cell with vacuum): from 70 s to 3.8 min (both of those: 2 k-points) on 16 vCPUs, summing to 7.6 min.", "Together these used 32 vCPU-hours.", "These runs were for 3 cuts of its faces together."]}}